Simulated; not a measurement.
{"material": "amorphous SiO₂/largely crystalline HfO₂ with an oxide layer of 75% Be and 25% Ti", "family": "dipole layers between amorphous silica and largely crystalline hafnia", "design": {"dopant": "Ti", "codopant": "Be", "share": 75}, "added_cations_1e14_per_cm2": {"Be": 5.44, "Ti": 1.81}, "method": "Learned potentials made this structure. NEP89 quenched the two films, and PET-MAD relaxed them, and then, with every mass set to 25 u, melted the middle of the stack at 5000 K, held it at 3200 K for 4.5 ps, cooled it to 1400 K in 9 ps and then to 100 K, and relaxed it. r²SCAN at 500 eV (PAW, Γ point, dipole correction) then relaxed it for up to 12 steps, towards 0.12 eV/Å. Atoms tagged 0 stayed where the potentials put them, and those tagged 2 moved as one body. The undoped stacks' and crystalline oxides' values were calculated beforehand in the DFT code, with the same PAW files. A threshold shift is the vacuum step of a blank, which is the same stack with a layer of HfO₂, less this stack's.", "check_against_measurements": "This method missed its check: for six elements, differences between mean shifts were 0.32 V off, where 0.25 was allowed and predicting no change gives 0.44. That supports a large change's direction, and not its size. The other quantities are unchecked. No measured shift was compared for Be. Measured with Ti alone, in other stacks: about +0.25 V for 1 nm of its oxide (Maeng et al., Applied Physics Letters 96, 082905, 2010).", "limits": "There is no silicon channel, gate metal or fixed charge, and the layer was put at the interface by hand. The potentials have no explicit long-range electrostatics. PET-MAD's energies favour large dipoles more than r²SCAN's do, so it probably exaggerates differences between layers. The slab's free faces can set its gap. The melt's height is fixed by an assumed volume for each oxide, which the added thickness mostly repeats.", "note": "This is one small glass. Its step scatters from glass to glass by 0.6 to 1.2 V, depending on the layer, so only the mean of many is a prediction. A state's shares are as the DFT code divides it among the atoms, and another division would give other shares.", "zero_of_the_shifts": "The blank only adds HfO₂ to HfO₂, which should shift nothing, yet its vacuum step lies 0.26 ± 0.05 V from that of the stack with no layer, for an unknown cause. So the zero of these shifts is unsure by about that much, and those from the blank were mostly more negative than the measured ones.", "threshold_shift_of_all_cells_V": {"mean": 0.125, "standard_error": 0.074, "cells": 128, "mean_from_the_stack_with_no_layer": 0.389}, "r2SCAN": {"vacuum_step_hafnia_less_silica_eV": -2.235, "slab_gap_eV": 3.385, "highest_filled_state_shares": {"O": 0.93, "Si": 0.0, "Hf": 0.04, "Ti": 0.0, "Be": 0.03}, "lowest_empty_state_shares": {"O": 0.19, "Si": 0.0, "Hf": 0.03, "Ti": 0.77, "Be": 0.0}, "threshold_shift_V": 0.664, "largest_force_left_eV_per_angstrom": 0.103, "dopants": {"Be": {"effective_coordination_number": 3.37, "oxygen_bond_angstrom": 1.6, "share_of_its_oxygens_on_Si": 0.56, "share_of_its_oxygens_on_Hf": 0.56}, "Ti": {"effective_coordination_number": 4.11, "oxygen_bond_angstrom": 1.851, "share_of_its_oxygens_on_Si": 0.38, "share_of_its_oxygens_on_Hf": 0.5}}, "Si_O_Si_bridges": 41, "oxygens_on_one_Si": 14, "O_O_bonds": 0}, "structure_from_the_learned_potentials": {"cell_angstrom": [10.5, 10.5, 28.0], "elements": "O Si Si O O Si Si O O Si O O O O O O Si Si O O O O O Si O O O O O Si O O Si Si Si O O O O O Si O Si O O Si O Si O O O O O O Si Si Si O Si O Si O O O O O Si Si Si O O O O O O O Hf O O Hf Hf O Hf O Hf O O Hf O O O Hf O O Hf O Hf O O Hf O O O O Hf O O O Hf Hf O O O Hf O Hf O Hf O O O Hf O Hf O Hf O O O Hf O O Hf O O Hf O Hf O O O Hf O O O O O O Ti Be Be O O O Be O Be O O Be Be Ti", "tags": "011101101001001000001100111100000101100011010011010001100011010011011000122121121211212112122221111211222212211222212111211221121211122122112122111111111111111111", "positions_angstrom": [[3.617, 1.126, 7.479], [10.421, 2.019, 11.723], [7.788, 0.796, 11.968], [7.877, 0.78, 10.327], [2.63, 7.328, 5.652], [1.21, 6.291, 13.598], [2.452, 0.855, 11.389], [6.095, 4.151, 5.889], [10.164, 5.834, 13.817], [1.507, 3.139, 6.275], [9.418, 0.23, 6.106], [2.114, 8.081, 10.178], [2.141, 4.634, 6.036], [0.182, 6.115, 6.098], [6.003, 3.083, 10.33], [10.441, 2.784, 5.942], [6.279, 2.517, 6.079], [1.749, 6.162, 6.428], [7.219, 9.412, 6.957], [8.988, 1.961, 8.029], [1.52, 10.018, 11.536], [4.65, 8.693, 11.082], [2.459, 2.173, 5.378], [8.832, 9.543, 7.058], [9.297, 1.092, 12.512], [3.886, 0.622, 12.123], [8.42, 6.184, 10.919], [1.368, 7.675, 12.768], [9.32, 8.074, 6.662], [2.61, 7.685, 8.748], [4.846, 8.746, 6.419], [6.202, 2.205, 7.678], [6.778, 5.261, 6.879], [7.188, 6.134, 11.914], [9.443, 6.507, 7.034], [10.365, 1.426, 10.181], [4.655, 3.616, 12.671], [1.699, 2.822, 7.87], [9.465, 6.393, 8.665], [7.808, 2.2, 5.627], [9.438, 1.799, 15.844], [5.857, 6.469, 11.008], [3.26, 8.761, 6.195], [10.13, 8.14, 10.773], [5.09, 1.649, 5.363], [9.194, 1.832, 6.404], [2.803, 1.491, 9.921], [1.111, 8.469, 11.359], [9.324, 9.931, 8.557], [0.546, 5.726, 10.704], [3.969, 6.852, 9.061], [2.619, 8.9, 7.673], [6.53, 4.688, 8.379], [9.419, 3.18, 15.059], [6.074, 3.328, 11.94], [3.077, 2.262, 8.506], [6.088, 8.315, 7.325], [6.265, 6.781, 6.835], [9.804, 6.595, 10.238], [1.919, 5.015, 12.791], [3.602, 1.123, 5.848], [7.009, 4.587, 12.376], [8.343, 5.433, 6.535], [1.749, 6.509, 8.036], [7.074, 9.917, 12.563], [0.995, 9.678, 15.522], [5.746, 3.326, 8.756], [9.136, 0.897, 9.273], [5.115, 7.524, 10.041], [5.972, 8.356, 8.958], [3.092, 10.142, 5.345], [4.138, 3.494, 8.606], [1.069, 9.816, 18.771], [0.148, 7.892, 20.631], [0.196, 9.644, 22.586], [2.133, 6.212, 14.946], [1.562, 9.642, 21.111], [1.049, 7.716, 17.265], [6.505, 2.508, 19.022], [6.811, 2.635, 21.13], [10.069, 8.214, 18.515], [5.4, 0.89, 20.641], [7.593, 9.978, 16.802], [4.045, 2.851, 18.258], [9.403, 4.386, 22.222], [4.062, 5.875, 18.101], [8.255, 9.64, 22.651], [2.344, 6.215, 17.063], [3.327, 3.598, 15.536], [7.922, 4.385, 20.843], [9.175, 3.032, 18.791], [6.811, 6.136, 21.129], [2.998, 9.64, 22.646], [8.257, 6.139, 22.651], [1.562, 2.641, 21.109], [6.788, 8.948, 15.098], [5.079, 7.897, 18.538], [1.486, 5.975, 19.04], [7.048, 4.255, 17.355], [6.814, 9.637, 21.125], [3.853, 9.498, 18.682], [3.648, 8.023, 16.527], [5.441, 2.635, 22.602], [5.395, 4.385, 20.643], [1.561, 6.142, 21.111], [2.677, 7.892, 20.827], [8.3, 1.649, 17.065], [7.925, 7.887, 20.838], [9.401, 7.888, 22.221], [5.426, 4.342, 18.569], [9.342, 6.118, 18.466], [5.397, 7.881, 20.643], [8.256, 2.635, 22.655], [9.403, 0.889, 22.22], [5.442, 6.134, 22.602], [10.135, 1.228, 18.615], [0.145, 4.391, 20.63], [4.881, 0.777, 18.433], [8.457, 5.796, 15.387], [4.46, 8.945, 13.868], [0.198, 2.641, 22.587], [2.403, 2.677, 17.058], [3.118, 0.82, 17.042], [4.144, 4.389, 22.224], [5.44, 9.638, 22.592], [3.636, 4.701, 13.969], [6.5, 6.188, 19.052], [2.679, 0.89, 20.825], [9.072, 10.053, 18.444], [4.144, 7.888, 22.224], [1.243, 4.481, 16.963], [6.447, 9.484, 18.846], [7.738, 6.23, 17.178], [2.675, 4.394, 20.827], [0.197, 6.139, 22.588], [2.209, 9.511, 17.001], [0.15, 0.895, 20.629], [4.145, 0.888, 22.222], [5.888, 0.49, 16.835], [1.304, 2.642, 18.957], [7.928, 0.888, 20.835], [0.071, 4.528, 18.616], [2.998, 2.641, 22.638], [2.998, 6.142, 22.643], [4.868, 6.189, 14.534], [8.59, 8.118, 17.124], [6.076, 7.379, 16.862], [9.237, 8.449, 14.227], [5.142, 7.844, 15.211], [7.722, 2.875, 18.01], [0.694, 4.624, 11.689], [7.491, 7.116, 13.179], [6.754, 1.946, 12.475], [10.136, 3.563, 11.863], [9.356, 4.686, 14.741], [1.489, 1.883, 12.196], [10.092, 9.541, 14.907], [9.102, 0.278, 15.303], [0.374, 1.71, 16.719], [8.917, 6.895, 14.186], [7.709, 8.702, 13.774], [5.054, 9.777, 12.44]]}, "structure_after_r2SCAN": {"cell_angstrom": [10.5, 10.5, 28.0], "elements": "O Si Si O O Si Si O O Si O O O O O O Si Si O O O O O Si O O O O O Si O O Si Si Si O O O O O Si O Si O O Si O Si O O O O O O Si Si Si O Si O Si O O O O O Si Si Si O O O O O O O Hf O O Hf Hf O Hf O Hf O O Hf O O O Hf O O Hf O Hf O O Hf O O O O Hf O O O Hf Hf O O O Hf O Hf O Hf O O O Hf O Hf O Hf O O O Hf O O Hf O O Hf O Hf O O O Hf O O O O O O Ti Be Be O O O Be O Be O O Be Be Ti", "tags": "011101101001001000001100111100000101100011010011010001100011010011011000122121121211212112122221111211222212211222212111211221121211122122112122111111111111111111", "positions_angstrom": [[3.617, 1.126, 7.479], [10.383, 1.984, 11.673], [7.742, 0.805, 11.907], [7.848, 0.838, 10.277], [2.63, 7.328, 5.652], [0.996, 6.276, 13.437], [2.426, 0.882, 11.374], [6.095, 4.151, 5.889], [9.936, 5.866, 13.655], [1.507, 3.139, 6.275], [9.418, 0.23, 6.106], [2.093, 8.065, 10.174], [2.141, 4.634, 6.036], [0.182, 6.115, 6.098], [5.988, 3.076, 10.33], [10.441, 2.784, 5.942], [6.279, 2.517, 6.079], [1.749, 6.162, 6.428], [7.219, 9.412, 6.957], [8.988, 1.961, 8.029], [1.529, 10.031, 11.516], [4.644, 8.714, 11.077], [2.459, 2.173, 5.378], [8.832, 9.543, 7.058], [9.264, 1.05, 12.464], [3.888, 0.696, 12.082], [8.322, 6.28, 10.868], [1.236, 7.689, 12.702], [9.32, 8.074, 6.662], [2.61, 7.685, 8.748], [4.846, 8.746, 6.419], [6.202, 2.205, 7.678], [6.778, 5.261, 6.879], [7.087, 6.129, 11.842], [9.443, 6.507, 7.034], [10.38, 1.36, 10.155], [4.618, 3.633, 12.645], [1.699, 2.822, 7.87], [9.465, 6.393, 8.665], [7.808, 2.2, 5.627], [9.006, 1.872, 15.57], [5.75, 6.412, 10.96], [3.26, 8.761, 6.195], [10.078, 8.216, 10.705], [5.09, 1.649, 5.363], [9.194, 1.832, 6.404], [2.78, 1.511, 9.917], [1.059, 8.508, 11.304], [9.324, 9.931, 8.557], [0.439, 5.782, 10.718], [3.969, 6.852, 9.061], [2.619, 8.9, 7.673], [6.53, 4.688, 8.379], [9.029, 3.229, 14.756], [6.046, 3.327, 11.931], [3.077, 2.262, 8.506], [6.088, 8.315, 7.325], [6.265, 6.781, 6.835], [9.726, 6.666, 10.22], [1.742, 4.977, 12.688], [3.602, 1.123, 5.848], [6.992, 4.588, 12.34], [8.343, 5.433, 6.535], [1.749, 6.509, 8.036], [7.003, 9.921, 12.424], [0.662, 9.874, 15.246], [5.746, 3.326, 8.756], [9.127, 0.894, 9.251], [5.092, 7.542, 10.028], [5.972, 8.356, 8.958], [3.092, 10.142, 5.345], [4.138, 3.494, 8.606], [0.605, 9.921, 18.515], [-0.358, 8.008, 20.35], [-0.309, 9.76, 22.305], [1.896, 6.228, 14.791], [1.057, 9.758, 20.83], [0.602, 7.844, 16.963], [6.038, 2.61, 18.724], [6.306, 2.751, 20.848], [9.63, 8.31, 18.23], [4.894, 1.006, 20.36], [7.15, 10.063, 16.525], [3.556, 2.964, 18.057], [8.897, 4.502, 21.94], [3.618, 5.979, 17.849], [7.749, 9.755, 22.37], [1.903, 6.33, 16.845], [3.035, 3.653, 15.379], [7.417, 4.501, 20.562], [8.687, 3.155, 18.48], [6.306, 6.252, 20.848], [2.492, 9.756, 22.364], [7.751, 6.255, 22.37], [1.056, 2.757, 20.827], [6.39, 9.042, 14.772], [4.622, 8.041, 18.274], [0.981, 6.11, 18.767], [6.561, 4.364, 17.053], [6.309, 9.753, 20.844], [3.397, 9.638, 18.455], [3.238, 8.131, 16.345], [4.936, 2.751, 22.321], [4.89, 4.501, 20.362], [1.055, 6.258, 20.83], [2.172, 8.008, 20.546], [7.83, 1.754, 16.759], [7.42, 8.003, 20.557], [8.896, 8.004, 21.94], [4.956, 4.451, 18.285], [8.869, 6.226, 18.224], [4.891, 7.997, 20.361], [7.75, 2.751, 22.374], [8.898, 1.005, 21.939], [4.936, 6.25, 22.321], [9.645, 1.339, 18.343], [-0.36, 4.506, 20.348], [4.426, 0.902, 18.156], [8.212, 5.843, 15.238], [3.993, 9.002, 13.71], [-0.307, 2.757, 22.306], [1.956, 2.776, 16.816], [2.69, 0.937, 16.802], [3.639, 4.505, 21.942], [4.935, 9.754, 22.311], [3.456, 4.706, 13.82], [6.037, 6.286, 18.773], [2.174, 1.006, 20.544], [8.615, 10.157, 18.165], [3.639, 8.004, 21.942], [0.81, 4.581, 16.702], [5.992, 9.605, 18.607], [7.304, 6.332, 16.926], [2.17, 4.51, 20.546], [-0.308, 6.255, 22.306], [1.788, 9.627, 16.764], [-0.355, 1.011, 20.348], [3.64, 1.004, 21.941], [5.423, 0.532, 16.556], [0.814, 2.76, 18.694], [7.422, 1.004, 20.554], [-0.404, 4.625, 18.332], [2.493, 2.756, 22.357], [2.493, 6.258, 22.361], [4.609, 6.253, 14.361], [8.155, 8.217, 16.854], [5.69, 7.57, 16.634], [8.981, 8.498, 14.097], [4.736, 7.933, 14.998], [7.242, 2.986, 17.697], [0.563, 4.597, 11.585], [7.294, 7.136, 13.088], [6.737, 1.955, 12.48], [10.035, 3.518, 11.74], [9.054, 4.74, 14.514], [1.444, 1.892, 12.19], [9.764, 9.67, 14.677], [8.69, 0.334, 15.071], [-0.077, 1.803, 16.472], [8.696, 6.955, 14.063], [7.481, 8.724, 13.58], [4.963, 9.804, 12.45]]}, "run_times": ["melt and quench of 2 cells with the learned potential PET-MAD, 64 runs (162 atoms): 3,351 to 7,059 s each on 4 vCPUs (AMD EPYC).", "r²SCAN relaxation, 128 runs (162 atoms): 124 to 1,234 s each on 16 vCPUs (AMD EPYC, Intel Xeon).", "HSE06 single point, 4 runs (162 atoms): 381 to 1,154 s each on 16 vCPUs (AMD EPYC, Intel Xeon)."]}